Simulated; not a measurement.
{"step": "Ru(CH2CHCHCH2)(CO)3* → Ru(CO)3* + CH2CHCHCH2*", "covered_by": "O*, 16 in the cell, or 10.1 a nm²", "face": "Ru(0001)", "about": "Part of a network of reactions for the thermal atomic layer deposition of Ru on itself. The slab was cut from the crystal at rev-vdW-DF2's lattice (a = 2.711, c = 4.276 Å), and is 6.4 Å thick, with its lowest 50% of atoms held. In rev-vdW-DF2's tests of this slab with Cl, CO and an adatom, a finer k-mesh than the energies' moved an energy of adsorption by up to 0.01 eV (0.5%), a wider cell (where the site was the same) by 0.01 eV (0.6%), and more held layers by 0.07 eV (3.3%), where the percentages are of those energies' mean size.", "method": "Plane-wave PAW DFT in our DFT code. rev-vdW-DF2 made the structures and vibrations, from starts that learned potentials proposed, and r²SCAN+rVV10, optB88-vdW and RPBE are single points on those structures. optB88-vdW is close kin to rev-vdW-DF2, so their agreement shows little. RPBE has no dispersion, so it binds large fragments too weakly, to the slab and to each other. A star marks what is adsorbed. Energies are electronic, with no zero-point energy unless they say so. PET-MAD ran with D3 dispersion. The slab is Ru100, with its lowest 50 atoms held, in a cell of 1.59 nm² by 25 Å, with a dipole correction. Its k-mesh is 2×2 shifted for structures and 3×3 shifted for energies, which are extrapolated from a Gaussian smearing of 0.2 eV. Each energy had a search for lower electronic states. rev-vdW-DF2's also tested for a magnet, and the other methods have spin only where it found one. In a bond or a structure the slab's atoms are marked (s) and the layer's (l), and z is from the slab's highest atom under the layer alone. Atoms count as bonded within 1.22 times the sum of their covalent radii plus 0.1 Å, and hollows of different stacking aren't told apart. Wavenumbers are with the slab held still, so by the reduced mass the stretch of a bond to one of its atoms is too low, by up to about half where that atom is much the lighter. The layer is held still too, so the stretch of a heavy atom's bond to one of its light atoms can be several times too low. The layer's copies are spectators, and whatever the equation names is added to them. Every structure has that same count, which stay whole on the slab but are arranged anew, and its energy is taken against the layer alone, as its own search arranged it, which needn't be the lowest way. What is added can squeeze the spectators into the rest of a small cell, which can cost more than on a wide face at this coverage. Only a metal atom that is added, bare or in a complex, may bond to spectators, and not if one of its ligands is their like. Any other bond to one counts as another species, and so as another step. Whether such a layer would form, or last at a process's temperature, isn't tested here. Each reactant and product is at its lowest found, in a cell of its own with the whole layer. But Ru(CH2CHCHCH2)(CO)3* was sought by landing the free molecule, so a lower form may lie behind a barrier. A path may pass through such a form, and the values still count from the given one.", "the_layer_alone_in_rev-vdW-DF2": {"copies_by_their_bonds": {"O to 3 Ru": 16}}, "search": "The learned potential PET-MAD began 32 scans, tried tops in 80 further arrangements of the spectators, and refined the lowest. DFT tried 4 of its lowest paths, and a lower one may exist. Moves between sites, of the spectators too, are taken to be faster than the step.", "known_errors": ["Against 15 barriers of small molecules on Ru, Rh, Ir and NiAl, derived from measurements (three are those of functionals that match molecular beams, one of them RPBE), the mean absolute error was 0.41 eV (46% of the mean size) in rev-vdW-DF2, 0.50 (55%) in r²SCAN+rVV10, 0.35 (39%) in optB88-vdW and 0.16 (18%) in RPBE. On average rev-vdW-DF2 put the 7 from the gas 0.56 eV (77%) too low, the 5 splittings on the surface 0.29 eV (31%) too low and the 3 recombinations 0.28 eV (22%) too high. In rev-vdW-DF2, 29 differences between them of over 0.2 eV (0.87 on average) were 58% off, and 86% had the right sign. So rev-vdW-DF2 missed our pass mark (0.2 eV and 25%, with differences under 50% off and 85% right in sign). RPBE met it. Trends between faces are barely tested. No measured case had a halogen, a precursor or a large ligand, or was on Mo or a silicide.", "In all 26 whole reactions that were checked against tabulated enthalpies (of metal halides, carbonyls and RuO₄), all four methods put the way from the gaseous precursor to the film too far uphill, by a mean 1.6 to 1.9 eV a molecule (47% to 57% of the mean size). Their spread doesn't show this error, and how it's shared among the steps is unknown.", "That check is of clean faces. Among spectators only two values were checked, water's binding among O on Ru and CO's barrier to burning among O on Rh (with 0.44 of a layer, against the measured 0.5), and the mean absolute error was 0.18 eV (20% of the mean size) in rev-vdW-DF2, 0.33 (37%) in r²SCAN+rVV10, 0.18 (21%) in optB88-vdW and 0.27 (30%) in RPBE. These are too few for a pass.", "A lower arrangement may exist. A fragment that is no step's reactant has seldom had such a start.", "Of 161 random states and tops on covered faces, a search twice as long from another seed found one lower by over 0.1 eV for 29 (18%), by 1.12 eV at most, and only a higher one for 25. It found one for 1 of the 2 that had none.", "In 14 random cases with no spin in the narrower cells, VASP's r²SCAN+rVV10 gave the saddles' heights over their two ends within 0.008 eV of this program's on average (1.0% of their mean size), and 0.04 eV at worst."], "outcome": "On the lowest proposed path DFT couldn't converge this step's saddle, so the barrier is only an estimate, which may be too high or too low. The top is no stationary point: DFT relaxed it with its reacting coordinates held where PET-MAD's path was highest, and with springs on any other bond within the adsorbate that was about to part. ", "top_above_the_reactants_eV": {"clean": {"rev-vdW-DF2": 0.32, "r²SCAN+rVV10": 0.38, "optB88-vdW": 0.28, "RPBE": 0.3}}, "top_above_the_free_molecule_eV": {"clean": {"rev-vdW-DF2": -3.91, "r²SCAN+rVV10": -4.51, "optB88-vdW": -3.73, "RPBE": -1.31}}, "entrance": "PET-MAD pressed the molecule through the layer onto the slab and lifted it off in several ways, and DFT relaxed only the highest point of the lowest one or two, with the height of its centre held and springs that keep its bonds from stretching far, which can raise it. A point whose layer then moved by over 0.8 Å is passed over, so the easiest way in may be lower. It lay 4.3 Å from the slab, and at -0.21 eV against the free molecule in rev-vdW-DF2. So no clear barrier over the gas was seen, but the potential may hide one further in.", "in_rev-vdW-DF2": {"apart": {"Ru(CH2CHCHCH2)(CO)3*": "Ru to 3 Ru; C to 1 Ru (×3); C to 3 Ru"}, "at_the_top": {"bonds_to_the_slab_Å": {"Ru1–Ru(s)": [2.56, 2.73, 2.79], "C16–Ru(s)": [2.06]}, "own_bonds_Å": {"C2–C5": 1.36, "C5–C7": 1.44, "C7–C9": 1.35, "Ru1–C12": 1.91, "C12–O13": 1.15, "Ru1–C14": 1.88, "C14–O15": 1.15, "Ru1–C16": 2.09, "C16–O17": 1.17}, "bader_charge_e": 0.21, "bader_charges_e": {"Ru1": 0.54, "C2": -0.07, "C5": -0.01, "C7": 0.0, "C9": -0.01, "C12": 0.96, "O13": -1.07, "C14": 0.95, "O15": -1.08, "C16": 0.77, "O17": -1.06}, "work_function_eV": {"the_layer_alone": 6.42, "with_it": 5.79}, "to_the_nearest_spectators_Å": ["H11–O(l) 2.56", "O13–O(l) 2.98", "C9–O(l) 3.01"]}}, "notes": ["Where a top lies below the reactants or the products, the barrier is only the rise to the higher of those.", "In RPBE the reactant lies above the free molecule at this structure, so barriers and rates from that state mean little there."], "notes_on_the_results": {"doubts": ["Ru(CH2CHCHCH2)(CO)3* has a ligand that touches its Ru only by another atom than the usual C, which is 2.54 Å away.", "Ru(CH2CHCHCH2)(CO)3* on the clean face has a ligand that touches its Ru only by another atom than the usual C, which is 2.66 Å away."]}, "run_times": ["a search for a fragment's layers with the learned potential PET-MAD (137 atoms): 3,325 s on 16 vCPUs (AMD EPYC).", "anneals by molecular dynamics, and relaxations with a learned potential, and not DFT (116 atoms): 103 s on one shared H100.", "relaxations with a learned potential, and not DFT (116 atoms): 1 s on one shared H100.", "rev-vdW-DF2 relaxation of a slab in our DFT code, 4 runs (116 atoms): 72 to 121 s each on 16 vCPUs (AMD EPYC).", "rev-vdW-DF2 single point on a slab in our DFT code, with a search for lower electronic states, 4 runs (116 to 133 atoms): 48 to 1,886 s each on 16 vCPUs (AMD EPYC, Intel Xeon).", "a search for a fragment's poses with the learned potential PET-MAD (117 atoms): 2,322 s on 16 vCPUs (AMD EPYC).", "a search for a step's saddles with the learned potential PET-MAD, 2 runs (117 to 133 atoms): 2,085 to 3,206 s each on 16 vCPUs (AMD EPYC).", "a search for a fragment's poses among spectators with the learned potential PET-MAD (133 atoms): 1,277 s on 16 vCPUs (AMD EPYC).", "rev-vdW-DF2 search for a saddle and its ends in our DFT code, with the learned potential PET-MAD choosing the steps (133 atoms): 6,468 s on 16 vCPUs (AMD EPYC).", "r²SCAN+rVV10 single point on a slab in our DFT code, with a search for lower electronic states, 2 runs (116 to 133 atoms): 282 to 477 s each on 16 vCPUs (AMD EPYC).", "optB88-vdW single point on a slab in our DFT code, with a search for lower electronic states, 2 runs (116 to 133 atoms): 92 to 135 s each on 16 vCPUs (AMD EPYC).", "RPBE single point on a slab in our DFT code, with a search for lower electronic states, 2 runs (116 to 133 atoms): 85 to 103 s each on 16 vCPUs (AMD EPYC).", "rev-vdW-DF2 force constants of an adsorbate by finite differences in our DFT code, 3 runs (133 atoms): 1,216 to 3,238 s each on 16 vCPUs (AMD EPYC, Intel Xeon)."]}